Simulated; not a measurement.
{"fragment": "SiH3CH3", "formula": "SiCH6", "covered_by": "CH2CHCH2*, 7 in the cell, or 4.4 a nm²", "face": "MnP-type RhSi(011)", "about": "Part of a network of reactions for the thermal atomic layer deposition of RhSi on itself. The slab was cut from the crystal at rev-vdW-DF2's lattice (a = 5.570, b = 3.107, c = 6.393 Å), and is 7.0 Å thick, with its lowest 50% of atoms held and Si outermost. In rev-vdW-DF2 it had the lowest surface energy of 38 endings of 9 low-index faces that aren't polar, each in its smallest cell, at chemical potentials midway between those of the film's equilibria with its two neighbouring solids. In rev-vdW-DF2's tests of this slab with Cl, CO and an adatom, a finer k-mesh than the energies' moved an energy of adsorption by up to 0.02 eV (1.2%), and more held layers by 0.05 eV (3.8%), where the percentages are of those energies' mean size. The film is taken to be this form of the crystal, though it may grow in another, or be amorphous.", "method": "Plane-wave PAW DFT in our DFT code. rev-vdW-DF2 made the structures and vibrations, from starts that learned potentials proposed, and r²SCAN+rVV10, optB88-vdW and RPBE are single points on those structures. optB88-vdW is close kin to rev-vdW-DF2, so their agreement shows little. RPBE has no dispersion, so it binds large fragments too weakly, to the slab and to each other. A star marks what is adsorbed. Energies are electronic, with no zero-point energy unless they say so. PET-MAD ran with D3 dispersion. The slab is Rh48Si48, with its lowest 48 atoms held, in a cell of 1.58 nm² by 27.5 Å, with a dipole correction. Its k-mesh is 2×2 shifted for structures and 2×2 shifted for energies, which are extrapolated from a Gaussian smearing of 0.2 eV. Each energy had a search for lower electronic states. rev-vdW-DF2's also tested for a magnet, and the other methods have spin only where it found one. In a bond or a structure the slab's atoms are marked (s) and the layer's (l), and z is from the slab's highest atom under the layer alone. Atoms count as bonded within 1.22 times the sum of their covalent radii plus 0.1 Å, and hollows of different stacking aren't told apart. Wavenumbers are with the slab held still, so by the reduced mass the stretch of a bond to one of its atoms is too low, by up to about half where that atom is much the lighter. The layer is held still too, so the stretch of a heavy atom's bond to one of its light atoms can be several times too low. The layer's copies are spectators, and whatever the equation names is added to them. Every structure has that same count, which stay whole on the slab but are arranged anew, and its energy is taken against the layer alone, as its own search arranged it, which needn't be the lowest way. What is added can squeeze the spectators into the rest of a small cell, which can cost more than on a wide face at this coverage. Only a metal atom that is added, bare or in a complex, may bond to spectators, and not if one of its ligands is their like. Any other bond to one counts as another species, and so as another step. Whether such a layer would form, or last at a process's temperature, isn't tested here.", "the_layer_alone_in_rev-vdW-DF2": {"copies_by_their_bonds": {"C to 1 Si": 4, "C to 1 Rh (×2); C to 1 Si": 2, "C to 1 Rh; C to 1 Si (×2)": 1}}, "known_errors": ["Against 9 binding energies of H, O and small molecules on Ru, Rh and Ir, derived from measurements, the mean absolute error was 0.33 eV (29% of the mean size) in rev-vdW-DF2, 0.49 (43%) in r²SCAN+rVV10, 0.33 (29%) in optB88-vdW and 0.29 (25%) in RPBE. In rev-vdW-DF2, all of them were too strong. RPBE's error is mostly that of NH₃ and two alkanes, which it binds too weakly or not at all. In rev-vdW-DF2, 7 differences between them of over 0.2 eV (0.61 on average) were 25% off, and 100% had the right sign. So rev-vdW-DF2 missed our pass mark (0.2 eV and 25%, with differences under 50% off and 85% right in sign). Trends between faces are barely tested. No measured case had a halogen, a precursor or a large ligand, or was on Mo or a compound.", "That check is of clean faces. Among spectators only two values were checked, water's binding among O on Ru and CO's barrier to burning among O on Rh (with 0.44 of a layer, against the measured 0.5), and the mean absolute error was 0.18 eV (20% of the mean size) in rev-vdW-DF2, 0.33 (37%) in r²SCAN+rVV10, 0.18 (21%) in optB88-vdW and 0.27 (30%) in RPBE. These are too few for a pass.", "A lower arrangement may exist. A fragment that is no step's reactant has seldom had such a start.", "Of 161 random states and tops on covered faces, a search twice as long from another seed found one lower by over 0.1 eV for 29 (18%), by 1.12 eV at most, and only a higher one for 25. It found one for 1 of the 2 that had none.", "In 14 random cases with no spin in the narrower cells, VASP's r²SCAN+rVV10 gave the saddles' heights over their two ends within 0.008 eV of this program's on average (1.0% of their mean size), and 0.04 eV at worst."], "search": "The learned potential PET-MAD relaxed 56 starts, and then 32 changes to the lowest. The starts brought the free molecule down onto the layer or into a hole in it, or took its poses from the clean face, so a lower form may lie behind a barrier. Some were set aside, as two spectators came within bonding distance (1 start). Another learned potential relaxed the lowest again. DFT relaxed 5 of the proposed structures.", "reaction": "SiH3CH3(g) → SiH3CH3*", "its_energy_eV": {"covered": {"rev-vdW-DF2": -0.3, "r²SCAN+rVV10": -0.3, "optB88-vdW": -0.41, "RPBE": 0.16, "range": "0.57 eV, 195% of their mean size (0.11 eV without RPBE)", "signs": "differ, but only by RPBE's"}, "clean": {"rev-vdW-DF2": -0.5, "r²SCAN+rVV10": -0.58, "optB88-vdW": -0.47, "RPBE": 0.17}}, "rise_from_the_clean_face_eV": {"rev-vdW-DF2": 0.19, "r²SCAN+rVV10": 0.28, "optB88-vdW": 0.05, "RPBE": -0.01, "range": "0.29 eV, 219% of their mean size (0.23 eV without RPBE)", "signs": "too near zero to tell"}, "in_rev-vdW-DF2": {"bonded": "it lies clear of the slab", "bonded_on_the_clean_face": "Si to 1 Rh; H to 1 Rh", "bonds_to_the_slab_Å": "none, and the nearest contact is 4.44 Å", "own_bonds_Å": {"C1–H2": 1.1, "C1–H3": 1.1, "C1–H4": 1.1, "C1–Si5": 1.88, "Si5–H6": 1.5, "Si5–H7": 1.49, "Si5–H8": 1.5}, "bader_charge_e": 0.0, "bader_charges_e": {"C1": -0.71, "H2": 0.01, "H3": 0.02, "H4": 0.01, "Si5": 2.66, "H6": -0.66, "H7": -0.66, "H8": -0.66}, "work_function_eV": {"the_layer_alone": 4.34, "with_it": 4.31}, "wavenumbers_cm-1": "35 43 56 66 87 106 214 509 519 684 859 861 914 929 930 1244 1410 1411 2148 2155 2163 2949 3021 3026", "to_the_nearest_spectators_Å": ["H6–H(l) 2.35", "H6–H(l) 2.43", "H6–H(l) 2.49"], "structure_Å": "C1 0.00 0.00 4.91; H2 -0.33 0.54 4.01; H3 -0.28 0.60 5.79; H4 1.10 -0.06 4.88; Si5 -0.76 -1.71 5.00; H6 -0.39 -2.50 3.78; H7 -0.28 -2.46 6.20; H8 -2.25 -1.63 5.05; H(l) -1.02 -4.43 2.59; H(l) 0.14 -1.62 1.58; H(l) 1.61 -3.18 2.47"}, "notes": ["SiH3CH3* is bound differently on the clean face (Si to 1 Rh; H to 1 Rh), so the two faces' values are of unlike states."], "run_times": ["a search for a fragment's layers with the learned potential PET-MAD (208 atoms): 9,397 s on 16 vCPUs (AMD EPYC).", "anneals by molecular dynamics, and relaxations with a learned potential, and not DFT (152 atoms): 125 s on one shared H100.", "relaxations with a learned potential, and not DFT, 2 runs (152 to 160 atoms): 3 s each on one shared H100.", "rev-vdW-DF2 relaxation of a slab in our DFT code, 9 runs (152 to 160 atoms): 181 to 714 s each on 16 vCPUs (AMD EPYC, Intel Xeon).", "rev-vdW-DF2 single point on a slab in our DFT code, with a search for lower electronic states, 4 runs (152 to 160 atoms): 73 to 551 s each on 16 vCPUs (AMD EPYC, Intel Xeon).", "a search for a fragment's poses with the learned potential PET-MAD (104 atoms): 218 s on 16 vCPUs (AMD EPYC).", "a search for a fragment's poses among spectators with the learned potential PET-MAD (160 atoms): 728 s on 16 vCPUs (AMD EPYC).", "r²SCAN+rVV10 single point on a slab in our DFT code, with a search for lower electronic states, 2 runs (152 to 160 atoms): 179 s each on 16 vCPUs (AMD EPYC).", "optB88-vdW single point on a slab in our DFT code, with a search for lower electronic states, 2 runs (152 to 160 atoms): 48 to 113 s each on 16 vCPUs (AMD EPYC, Intel Xeon).", "RPBE single point on a slab in our DFT code, with a search for lower electronic states, 2 runs (152 to 160 atoms): 46 to 63 s each on 16 vCPUs (AMD EPYC, Intel Xeon).", "rev-vdW-DF2 force constants of an adsorbate by finite differences in our DFT code, 2 runs (160 atoms): 715 to 2,109 s each on 16 vCPUs (AMD EPYC, Intel Xeon)."]}